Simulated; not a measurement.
{"formula": "Ba3Hf2VO9", "space_group": "C2/m", "property": "lattice thermal conductivity", "of": {"temperature_K": 300}, "method": {"name": "the phonons' Boltzmann equation with three-phonon, four-phonon and isotope scattering but none by spins, and wave-like tunnelling between branches, on forces from r²SCAN+U", "program": "The DFT code, phono3py 4.13 and FourPhonon 1.3, with our own scripts for the force constants", "known_error": "In our test of r²SCAN near 300 K on 44 crystals that are bonded in three dimensions, it lay typically 13% above single crystals' measured values and 50% above polycrystals', and one in ten was off by a factor of 2. None of those was a metal or a magnet, or held hydrogen."}, "notes": ["The crystal is taken as perfectly ordered, and any mixing of its elements on one kind of site, as in a solid solution, would usually lower the conductivity, and greatly if their masses differ widely.", "The conductivity is a mean over directions, for the perfect lattice as it is at 0 K, whether or not that survives to this temperature.", "The force constants were fitted to the forces in 48 randomly displaced supercells, with Born charges found by perturbation theory with PBEsol+U, on the crystal as relaxed in that, with a U of 2.4 eV on V.", "The strongest bonds set the cubic forces' share, which says little of a loosely held atom.", "The carriers' medians are weighted by the heat that each mode carries, and that of the free path needn't be the product of the other two. These medians follow whichever modes still carry the heat, so more scattering can raise them.", "Branches are counted from the lowest at each wavevector.", "The phonons' mesh has 490 wavevectors, and a listed mode's share of the heat is that of all its equivalent wavevectors together. The modes nearest Γ also stand for the longer waves that the mesh misses, so their shares, and those of the lowest frequencies, depend on the mesh.", "Tunnelling between branches is in the conductivity, and is left out of the shares of the heat and of the medians.", "An element's sites are numbered in the order in which the structure lists them.", "The heat capacity and the diffusivity too are the vibrations' alone.", "Wavevectors q are in the reciprocal axes of the conventional cell.", "The values leave out spin–orbit coupling.", "The remaining notes are on the crystal's structure and ground state.", "r²SCAN+U can choose the wrong magnetic order, or give one to a crystal that really has none.", "A U can give moments to a compound with one d electron that really has none, as it does the metal SrVO₃, and VO₂, whose ions really pair.", "With a U, an order of the d orbitals can distort a crystal far more than it really does."], "caution": "The crystal's structure or ground state is in some doubt; see the notes after the results.", "structure": {"cell": {"a": 9.992, "b": 5.828, "c": 7.106, "beta": 90.89}, "sites": [["Ba", "2a", 0, 0, 0], ["Ba", "4i", 0.3341, 0, 0.3368], ["Hf", "4i", 0.334, 0, 0.8273], ["V", "2c", 0, 0, 0.5], ["O", "2b", 0, 0.5, 0], ["O", "4e", 0.25, 0.25, 0], ["O", "4i", 0.1534, 0, 0.6578], ["O", "8j", 0.0846, 0.2452, 0.3398]], "relaxed_in": "r²SCAN+U (U = 1 eV on V)", "starting_structure": "a calculated one from the Alexandria database"}, "values": {"conductivity_W_per_m_K": 5.4, "conductivity_by_axis_W_per_m_K": {"a": 5.6, "b": 5.1, "c": 5.4}, "principal_conductivities_W_per_m_K": [5.1, 5.2, 5.8], "isotopically_pure_conductivity_W_per_m_K": 5.4, "conductivity_in_100_nm_grains_W_per_m_K": 4.0, "conductivity_by_axis_within_one_100_nm_grain_W_per_m_K": {"a": 4.2, "b": 3.9, "c": 4.0}, "frequency_below_which_heat_is_carried_in_100_nm_grains_cm-1": {"50%": 100, "90%": 285}, "percent_of_heat_by_the_lowest_three_branches_in_100_nm_grains": 47, "lattice_thermal_diffusivity_mm2_per_s": 2.2, "isochoric_heat_capacity_MJ_per_m3_K": 2.48, "heat_carriers": {"median_free_path_nm": 20, "median_speed_km_per_s": 2.6, "median_lifetime_ps": 7.8, "percent_of_heat_capacity_that_carries_half_the_heat": 1.2}, "frequency_below_which_heat_is_carried_cm-1": {"50%": 73, "90%": 249}, "percent_of_heat_by_frequency_cm-1": {"0 to 50": 30, "50 to 100": 32, "100 to 150": 14, "150 to 200": 8, "200 to 250": 5, "250 to 300": 4, "300 to 350": 3, "over 350": 3}, "percent_of_heat_by_branch": {"1": 18, "2": 21, "3": 21, "4": 2, "5": 1, "6": 1, "7 to 45": 36}, "modes_that_carry_the_most_heat": [{"branch": 3, "at": "q = (0, 0, 1/7)", "equivalent_wavevectors": 2, "frequency_cm-1": 41, "speed_km_per_s": 5.9, "lifetime_ps": 36, "percent_of_heat": 3.5}, {"branch": 3, "at": "q = (1/5, 0, 0)", "equivalent_wavevectors": 2, "frequency_cm-1": 42, "speed_km_per_s": 6.1, "lifetime_ps": 30, "percent_of_heat": 3.1}, {"branch": 3, "at": "q = (1/5, 1/7, 0)", "equivalent_wavevectors": 4, "frequency_cm-1": 63, "speed_km_per_s": 5.5, "lifetime_ps": 15, "percent_of_heat": 2.5}, {"branch": 3, "at": "q = (0, 1/7, 0)", "equivalent_wavevectors": 2, "frequency_cm-1": 50, "speed_km_per_s": 5.8, "lifetime_ps": 20, "percent_of_heat": 2.4}, {"branch": 3, "at": "q = (0, 1/7, 1/7)", "equivalent_wavevectors": 4, "frequency_cm-1": 63, "speed_km_per_s": 5.4, "lifetime_ps": 12, "percent_of_heat": 1.9}, {"branch": 1, "at": "q = (0, 1/7, 0)", "equivalent_wavevectors": 2, "frequency_cm-1": 28, "speed_km_per_s": 3.2, "lifetime_ps": 43, "percent_of_heat": 1.6}, {"branch": 2, "at": "q = (0, 1/7, 1/7)", "equivalent_wavevectors": 4, "frequency_cm-1": 37, "speed_km_per_s": 3.2, "lifetime_ps": 27, "percent_of_heat": 1.6}, {"branch": 2, "at": "q = (0, 0, 1/7)", "equivalent_wavevectors": 2, "frequency_cm-1": 25, "speed_km_per_s": 3.6, "lifetime_ps": 43, "percent_of_heat": 1.5}], "heat_capacity_weighted_anharmonic_linewidth_percent_of_frequency": 2.1, "cubic_forces_at_classical_thermal_displacements_percent_of_harmonic": 14, "four_phonon_percent_of_heat_carrying_phonons_scattering": 6, "tunnelling_percent_of_conductivity": 9}, "ground_state": {"method": "r²SCAN+U", "program": "dft", "energy_above_hull_meV_per_atom": 33, "magnetic_order": "antiferromagnetic"}, "notes_on_the_results": {"notes": ["The direction of the lowest principal value lies along b.", "The forces are those of the antiferromagnetic state that was calculated, at 0 K. Its spins or orbitals then have less symmetry than the crystal, so the fit averages the force constants over their domains, and misses the harmonic forces by 2.4%. Heat that the spins carry is left out, and so is their scattering of phonons. That scattering would lower the lattice's part, above all where the spins are disordered. In our test at 300 K, MnF₂, MnO and MnTe, and NiO and Fe₂O₃ with a U, came out at 0.7 to 1.4 times their measured conductivities, but Cr₂O₃ at 3.4 times.", "The conductivity would be 6% higher without four-phonon scattering, and unchanged in the relaxation-time approximation.", "Our own correction for the longest sound waves, which phono3py's mesh samples poorly, gives 12% of the conductivity.", "The grains' walls are taken to scatter every phonon. The conductivity in grains includes 0.51 W/(m K) of tunnelling, which was calculated again with the walls' scattering added to the modes' widths. The values by axis within one grain include tunnelling.", "Tunnelling isn't calculated again for the mean values without four-phonon scattering and with one isotope of each element, but is held at 0.50 W/(m K).", "By the fitted force constants, the lowest optical mode at Γ is 94 cm⁻¹, moving the atoms mostly along c, with 92% of its kinetic energy on Ba (79% on Ba1 and 13% on Ba2); and the lowest mode of the waves that double the cell, at q = (0, 0, 1/2), is 67 cm⁻¹, moving the atoms mostly along b, with 56% of its kinetic energy on Ba (34% on Ba1 and 23% on Ba2) and 38% on Hf. A mode can be low because its atoms are heavy, so these shares needn't show which atom is held most loosely.", "A separate calculation of its harmonic spectrum, by frozen waves, found no imaginary mode at its own wavevectors.", "The remaining notes are on the crystal's structure and ground state.", "The crystal's relaxation began in space group P-3m1 with 15 atoms in the primitive cell, and didn't keep that symmetry.", "The lowest calculated mixture of competing phases rests on the fitted energy of V, with which that metal's compounds are usually off by 0.1 eV for each of its atoms, and seldom by over 0.3. Alloys and other metal-rich compounds of V are left out in r²SCAN+U, and one of them might lower the mixture."]}, "run_times": {"this_property": ["Drawing of randomly displaced supercells: 2 s on 4 vCPUs (Intel Xeon).", "r²SCAN+U single point, 52 runs (spin-polarised): from 59 s (120 atoms, 4 k-points) to 18 min (150 atoms, 2×2×2 k-mesh) on 16 vCPUs (AMD EPYC), summing to 2.8 h.", "PBEsol+U single point, 2 runs (30 atoms, 24 k-points, spin-polarised): 11 to 16 s each on 16 vCPUs (AMD EPYC).", "PBEsol+U search for the lowest filling of the orbitals (30 atoms, 8 k-points, spin-polarised, light settings): 1.9 min on 4 vCPUs (AMD EPYC).", "PBEsol+U relaxation, 2 runs (30 atoms, spin-polarised): 40 s (24 k-points, 8 steps) and 51 s (96 k-points, 2 steps) on 16 vCPUs (AMD EPYC).", "PBEsol+U single point with band energies, 3 runs (30 atoms, 96 k-points, spin-polarised): from 52 s (bands at 45 k-points) to 79 s (bands at 107 k-points) on 16 vCPUs (AMD EPYC), summing to 3.2 min.", "PBEsol+U DFPT permittivity and Born charges with their ground state (30 atoms, 60 k-points, further k-points of its own for the field's response, spin-polarised): 6.3 min on 16 vCPUs (AMD EPYC).", "phono3py and FourPhonon, phonon Boltzmann transport with three-phonon scattering and randomly sampled four-phonon processes, after a fit of force constants to given forces (15 atoms, 490 three-phonon q-points): 6.2 min on 16 vCPUs (AMD EPYC).", "Together these used 50 vCPU-hours."]}}